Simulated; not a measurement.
{"formula": "Ba3NF3", "space_group": "P2_1/m", "property": "spin–orbit splittings at the band edges", "method": {"name": "r²SCAN with spin–orbit coupling", "program": "dft", "known_error": "In our tests on 11 semiconductors with no atom heavier than tellurium, r²SCAN's split-off energies were typically 5% under the measured ones (in Carrier and Wei, arXiv:cond-mat/0403409), while its gaps are usually too narrow, and its spin splittings have had only one test against measurement (Sakano et al., arXiv:1205.3005)."}, "notes": ["The bands, and so the gap, were made self-consistent with spin–orbit coupling, with no atom moved.", "The crystal has an inversion, which with time reversal keeps every level twofold, so no band's spins are split.", "Coordinates of k are in the reciprocal axes of the conventional cell.", "The remaining notes are on the crystal's structure and ground state.", "The gap in r²SCAN is typically 20 to 30% too narrow, by our tests."], "structure": {"cell": {"a": 7.602, "b": 4.052, "c": 10.602, "beta": 102.14}, "sites": [["Ba", "2e", 0.0831, 0.25, 0.3677], ["Ba", "2e", 0.2247, 0.25, 0.9244], ["Ba", "2e", 0.5933, 0.25, 0.3453], ["N", "2e", 0.1675, 0.25, 0.657], ["F", "2e", 0.0103, 0.25, 0.108], ["F", "2e", 0.5544, 0.25, 0.0977], ["F", "2e", 0.6478, 0.25, 0.6053]], "relaxed_in": "r²SCAN", "starting_structure": "a calculated one from the Alexandria database"}, "values": {"r²SCAN_gap_without_the_coupling_eV": 1.55, "r²SCAN_gap_with_the_coupling_eV": 1.55, "valence_top_at": "near k = (0, 0.48, 0.5)", "conduction_bottom_at": "zone-boundary point k = (0, 0, 0.5)", "valence_spin_splitting_meV": 0, "valence_spin_splitting_coefficient_α_eV_Å": 0, "conduction_spin_splitting_meV": 0, "conduction_spin_splitting_coefficient_α_eV_Å": 0}, "ground_state": {"method": "r²SCAN", "program": "dft", "energy_above_hull_meV_per_atom": 41, "magnetic_order": "none"}, "notes_on_the_results": {"notes": ["Without the coupling, neither edge is a threefold level that lies clear of the other bands, so no split-off energy is given."]}, "run_times": {"this_property": ["r²SCAN+SOC single point with band energies (14 atoms, 30 k-points, with a search for the band edges over many further k-points): 28 s on 16 vCPUs (AMD EPYC)."]}}